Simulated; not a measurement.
{"formula": "Rb3Mn2Cl7", "space_group": "I4/mmm", "property": "surface energy and band edges", "of": {"face": "(1 0 1)", "termination": "half a plane of Cl, with MnCl at 0.48 Å, Cl at 0.96 Å and Rb at 1.57 Å beneath it as cut"}, "method": {"name": "r²SCAN+U+rVV10 (U = 1.7 eV on Mn) on a slab, with HSE06 for the band edges that are marked so", "program": "dft", "known_error": "Magnets with a gap are untested, and on ten faces of other crystals ionisation energies were on average 0.8 eV too low in r²SCAN and 0.4 eV off in HSE06, and up to 1.7 and 1.1 too low. No slab in those tests had a U."}, "notes": ["The slab was started in the crystal's magnetic order, and no other was tried at the face.", "The band edges are the crystal's own, and leave out the face's states in the gap.", "The moments are sizes, for each element's outermost atoms, however deep those lie. Each is within a sphere whose radius is about 0.4 of its atom's shortest bond, so a change in that bond at the face changes the value by that alone.", "The cut leaves half of one plane on each side, and a face that ends in a whole plane can have very different values.", "The cut breaks 15.0 Rb–Cl (3.38 to 3.57 Å) and 4.5 Mn–Cl (2.52 to 2.57 Å) bonds per nm², for the two new faces together.", "With a U, the d or f electrons at a face may have several states, and no other was sought.", "The slab is bare and stoichiometric. A learned potential (PET-OMat) chose its cut and starting positions, from which r²SCAN+U+rVV10 relaxed it, with its middle held. A reconstruction may have been missed.", "The remaining notes are on the crystal's structure and ground state.", "In our tests on five chlorides and bromides, the gap in r²SCAN with a U was up to 1.5 eV too narrow.", "r²SCAN+U+rVV10 can choose the wrong magnetic order, or give one to a crystal that really has none."], "caution": "The crystal's structure or ground state is in some doubt; see the notes after the results.", "values": {"surface_energy_J_per_m2": 0.33, "ionisation_energy_eV": 6.63, "electron_affinity_eV": 1.91, "ionisation_energy_hse06_eV": 7.15, "electron_affinity_hse06_eV": 1.7, "gap_at_face_eV": 4.35, "filled_surface_states_above_valence_top_eV": 0.14, "empty_surface_states_below_conduction_bottom_eV": 0.23, "tensile_surface_stress_averaged_over_directions_N_per_m": 0.1, "outer_atoms_move_out_from_slab_middle_A": {"Cl": 0.1}, "moment_within_spheres_of_topmost_atoms_μB": {"Mn": 4.3}, "their_moment_within_spheres_in_the_crystal_μB": {"Mn": 4.44}}, "structure": {"cell": {"a": 5.03, "c": 26.048}, "sites": [["Rb", "2a", 0, 0, 0], ["Rb", "4e", 0, 0, 0.1815], ["Mn", "4e", 0, 0, 0.4015], ["Cl", "2b", 0, 0, 0.5], ["Cl", "4e", 0, 0, 0.3057], ["Cl", "8g", 0, 0.5, 0.0947]], "relaxed_in": "r²SCAN+U+rVV10 (U = 1.7 eV on Mn)", "starting_structure": "a calculated one from the Materials Project", "slab": {"atoms": 120, "thickness_A": 24.7, "surface_cell": {"a": 10.06, "b": 13.5, "gamma": 100.7}}}, "ground_state": {"method": "r²SCAN+U+rVV10", "program": "dft", "energy_above_hull_meV_per_atom": 0, "magnetic_order": "antiferromagnetic"}, "notes_on_the_results": {"notes": ["Another cut of this face gives 0.32 J/m².", "The remaining notes are on the crystal's structure and ground state.", "Learned potentials relaxed some other structures of this formula and put them higher, and DFT didn't calculate them, so one may still be lower."]}, "run_times": {"this_property": ["The learned potential PET-OMat, first guess at the structure, which DFT may not use (24 atoms): 11 s on 4 vCPUs (AMD EPYC).", "The learned potential PET-OMat, screening and relaxations of candidate slabs, 4 runs: from 3.1 min (at most 96 atoms, 1 face) to 6.8 min (at most 200 atoms, 3 faces) on 16 vCPUs, summing to 19 min.", "r²SCAN+U+rVV10 relaxation in a fixed cell, 2 runs (spin-polarised, cell with vacuum): 20 s (24 atoms, 9 k-points, 5 steps) and 1.9 min (48 atoms, 6 k-points, 7 steps) on 16 vCPUs (AMD EPYC).", "r²SCAN+U+rVV10 single point, 4 runs (24 atoms, spin-polarised): from 22 s (24 k-points) to 40 s (20 k-points) on 4 vCPUs (Intel Xeon), summing to 2.0 min.", "r²SCAN+U+rVV10 single point (48 atoms, 6 k-points, spin-polarised, cell with vacuum): 4 s on one H100 GPU.", "r²SCAN+U+rVV10 relaxation in a fixed cell, 8 runs (spin-polarised, cell with vacuum): from 76 s (48 atoms, 9 k-points, 2 steps) to 6.5 min (120 atoms, 4 k-points, 6 steps) on 16 vCPUs (Intel Xeon), summing to 26 min.", "r²SCAN+U+rVV10 single point, 12 runs (spin-polarised, cell with vacuum): from 22 s (72 atoms, 2 k-points) to 3.4 min (120 atoms, 4 k-points) on 16 vCPUs, summing to 18 min.", "r²SCAN+U+rVV10 single point (24 atoms, 4 k-points, spin-polarised, cell with vacuum): 33 s on 4 vCPUs (Intel Xeon).", "r²SCAN+U+rVV10 single point with band energies, 6 runs (spin-polarised): from 9 s (24 atoms, 15 k-points, bands at 1 k-point) to 7.2 min (120 atoms, 4 k-points, bands at 14 k-points, cell with vacuum) on 16 vCPUs, summing to 20 min.", "HSE06 single point with band energies (24 atoms, 15 k-points, bands at 4 k-points, spin-polarised): 58 s on 32 vCPUs (Intel Xeon).", "HSE06 single point, 5 runs (spin-polarised, cell with vacuum): from 83 s (24 atoms, 4 k-points) to 8.1 min (72 atoms, 2 k-points) on 16 vCPUs, summing to 20 min.", "Together these used 29 vCPU-hours and 4 s of an H100.", "These runs were for 5 cuts of its faces together."]}}